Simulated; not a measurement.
{"molecule": "ScCl3(OMe2)", "what": "The cross section and rate for the ionisation of trichloro(dimethyl ether)scandium by electrons, with its polarisability, in the gas", "formula": "C2H6Cl3OSc", "ligands": {"OMe2": "dimethyl ether"}, "about": "Each species is calculated as one molecule in vacuum, in its lowest form found. Molecules are chosen to fill series, and some have never been made.", "series": ["The ions of MCl3(OMe2), in the gas", "The ions of ScCl3L (L neutral), in the gas"], "method": {"structure": "The lowest form found of the neutral, a singlet, from starts that the learned potential OrbMol-v2 proposed. It was relaxed in ωB97X-D3(BJ), in PySCF.", "cross_section": "The binary-encounter-Bethe (BEB) model of Kim and Rudd (Phys. Rev. A 50, 3954), a formula with no fitted constant, on the binding and kinetic energies of Hartree–Fock orbitals from PySCF 2.15.1. Those are in def2-TZVP. The level with the largest share (95%) of the orbital that ωB97X-D3(BJ)'s ion lacks is moved to ωB97M-V's vertical ionisation energy, as is any that lies above that, and the others keep Hartree–Fock's energies, which are often too deep. The rates depend strongly on those levels, so they're rougher than the peak. It's the total over all the ions that a collision gives, but leaves out excitation followed by autoionisation. Orbitals of like energies are listed together. Atoms beyond Ne have that basis uncontracted, and SBKJC core potentials, after Huo and Kim (Chem. Phys. Lett. 319, 576). Ionisation from those cores is left out.", "on_G₀W₀'s_levels": "The same sum, on ωB97X-D3(BJ)'s orbitals in that basis, with their binding energies from PySCF's G₀W₀ (density-fitted, by analytic continuation), and with no level moved. Each estimates a band of the photoelectron spectrum, without spin–orbit coupling, though beyond about 20 eV a real band often breaks up into satellites. Levels that DFT puts deeper than 40 eV only keep DFT's energies, and are marked so. A level's make-up is Löwdin's, in the free atoms' orbitals.", "dipole_and_polarisability": "ωB97M-V without its VV10 term, in PySCF, with all electrons in x2c-TZVPPall and diffuse functions. The polarisability is the electronic part alone, from the dipole in small static fields."}, "checks_against_measurements": ["On 1 measured peak cross section of a transition metal's compound, BEB on Hartree–Fock's levels is off by 0.30 Å² (2.0%), but that is too few to judge. BEB on G₀W₀'s levels is off by 9.7%.", "The rates, and the cross sections away from the peak, aren't checked.", "On 23 measured first photoelectron bands of transition metals' compounds (mostly closed shells), G₀W₀ is off by a mean of 0.25 eV (2.6%) and at most 0.7 eV, which passes the limit of 5% that was set beforehand. Their deeper levels aren't checked.", "On 16 measured polarisabilities (of hydrides, halides, three metallocenes and OsO4), ωB97M-V is off by a mean of 0.31 Å³ (3.6%), which passes the limit of 6% that was set beforehand, as do its trends. It had no case like this one, so this counts as unchecked."], "vertical_ionisation_energy_eV": {"ωB97M-V": 10.9, "PBE0-D3(BJ)": 10.38, "r²SCAN-D4": 10.11, "B2GP-PLYP-D3(BJ)": 10.91, "CCSD(T)": 11.0}, "Hartree–Fock_orbitals_[binding_eV,kinetic_eV,electrons]": [[11.8, 23.3, 2, "moved to the ionisation energy"], [12.2, 22.7, 6], [12.5, 22.0, 4], [13.0, 27.3, 4], [13.6, 24.2, 2], [14.3, 49.7, 2], [15.8, 43.0, 2], [16.2, 32.9, 2], [16.8, 28.3, 2], [19.4, 43.9, 2], [20.1, 39.3, 4], [25.7, 42.6, 2], [28.2, 36.7, 2], [28.4, 20.1, 2], [28.5, 15.4, 4], [39.8, 69.3, 2], [45.7, 56.7, 6], [73.4, 32.6, 2], [308.4, 436.0, 4], [562.3, 794.4, 2]], "BEB_cross_section_Å²": {"12 eV": 0.14, "15 eV": 2.23, "20 eV": 6.51, "30 eV": 12.6, "50 eV": 17.7, "70 eV": 18.8, "100 eV": 18.4, "200 eV": 14.6, "500 eV": 8.59, "1000 eV": 5.21}, "its_peak": {"eV": 75, "Å²": 18.9}, "BEB_rate_coefficient_for_Maxwellian_electrons_m³_per_s": {"kT = 2 eV": {"value": 2.9e-16, "with_the_methods'_highest_and_lowest_ionisation_energies": [2.8e-16, 3.4e-16]}, "kT = 3 eV": {"value": 2.9e-15, "with_the_methods'_highest_and_lowest_ionisation_energies": [2.9e-15, 3.2e-15]}, "kT = 5 eV": {"value": 2.2e-14, "with_the_methods'_highest_and_lowest_ionisation_energies": [2.2e-14, 2.3e-14]}, "kT = 10 eV": {"value": 1.2e-13, "with_the_methods'_highest_and_lowest_ionisation_energies": [1.2e-13, 1.3e-13]}}, "on_G₀W₀'s_levels": {"G₀W₀_levels_[binding_eV,kinetic_eV,electrons,make-up]": [[11.1, 23.6, 2, "100% Cl 3p"], [11.5, 23.5, 6, "94% Cl 3p"], [11.7, 23.0, 4, "89% Cl 3p"], [12.1, 29.0, 4, "86% Cl 3p"], [12.7, 35.5, 2, "58% Cl 3p, 20% O 2p"], [12.8, 42.0, 2, "36% O 2p, 33% Cl 3p"], [14.7, 46.3, 2, "36% O 2p, 31% C 2p"], [15.4, 33.0, 2, "55% C 2p, 35% H 1s"], [15.9, 28.9, 2, "60% C 2p, 36% H 1s"], [18.1, 44.9, 2, "39% C 2p, 36% O 2p"], [18.3, 37.4, 4, "41% C 2p, 35% O 2p"], [23.1, 43.9, 2, "35% C 2s, 35% H 1s"], [23.7, 18.0, 2, "87% Cl 3s"], [23.8, 15.6, 4, "88% Cl 3s"], [25.2, 40.8, 2, "43% C 2s, 26% H 1s"], [34.1, 69.5, 2, "61% O 2s"], [39.7, 56.0, 4, "98% Sc 3p"], [40.1, 56.5, 2, "97% Sc 3p", "DFT's"], [62.9, 32.3, 2, "98% Sc 3s", "DFT's"], [282.3, 435.6, 4, "99% C 1s", "DFT's"], [525.8, 793.8, 2, "100% O 1s", "DFT's"]], "BEB_cross_section_Å²": {"12 eV": 0.339, "15 eV": 3.2, "20 eV": 8.04, "30 eV": 14.8, "50 eV": 20.2, "70 eV": 21.3, "100 eV": 20.6, "200 eV": 16.2, "500 eV": 9.48, "1000 eV": 5.73}, "its_peak": {"eV": 72, "Å²": 21.3}, "BEB_rate_coefficient_for_Maxwellian_electrons_m³_per_s": {"kT = 2 eV": 4.2e-16, "kT = 3 eV": 4e-15, "kT = 5 eV": 2.8e-14, "kT = 10 eV": 1.5e-13}, "agreement": "Its first level, at 11.07 eV, is 1% above ωB97M-V's vertical ionisation energy without its spin–orbit shift. Its peak is 13% above that on Hartree–Fock's levels, and its rate at kT = 3 eV is 35% above theirs."}, "in_ωB97M-V": {"dipole_moment_D": 6.27, "mean_polarisability_Å³": 15.8}, "atoms_in_ωB97X-D3(BJ)_Å": "Sc 0.000 0.000 0.000; Cl -0.075 -2.282 -0.260; Cl -1.956 1.134 0.405; Cl 1.887 0.848 1.006; C 0.465 2.072 -2.215; O 0.508 0.656 -1.960; C 1.594 -0.012 -2.629; H 1.389 2.543 -1.845; H 0.348 2.238 -3.296; H -0.406 2.470 -1.678; H 2.554 0.391 -2.270; H 1.516 -1.080 -2.385; H 1.491 0.135 -3.714", "run_times": ["ωB97X-D3(BJ) relaxations of a neutral species, with its vibrations, and its single points in four functionals and with spin–orbit coupling, and its ions at that structure, its Hartree–Fock orbitals and its dipole in small fields, in PySCF (13 atoms): 894 s on 8 vCPUs (AMD EPYC).", "ωB97X-D3(BJ) single points of a neutral and its cation, with the neutral's Hartree–Fock orbitals and G0W0 levels, in PySCF (13 atoms): 419 s on 8 vCPUs (AMD EPYC)."]}